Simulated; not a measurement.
{"formula": "ZnIrTaO6", "space_group": "P4_2nm", "property": "magnetic ground state among collinear orders", "method": {"name": "r²SCAN", "program": "dft", "known_error": "On insulators without a U in our tests, it told rightly whether a magnet has a net moment or is an antiferromagnet in 124 of 135, missed measured ordered moments by 0.4 μB on average, and gave an order to 9 of 22 that really have none. Its competing phases and elements may have used any of our builds. Put on one zero, their energies agreed within 0.13 meV per atom in nine of ten, but about one magnetic run in fifty ended in another state."}, "notes": ["The moments are spins alone, and a site's is that within a sphere whose radius is about 0.4 of its atom's shortest bond. That holds only a third to three quarters of a 4d or 5d ion's spin.", "A label such as O1 counts that element's sites, in the structure's order.", "The values with spin–orbit coupling rest on a further run, with no atom moved and the spins started along c. All the others leave it out.", "The magnetic orders were compared without spin–orbit coupling, which is strong on Ir, and can change which is lowest."], "caution": "Some of these results are doubtful; see the notes after them.", "structure": {"cell": {"a": 4.644, "c": 9.282}, "sites": [["Zn", "2a", 0, 0, 0], ["Ir", "2a", 0, 0, 0.3325], ["Ta", "2a", 0, 0, 0.6649], ["O", "4c", 0.1905, 0.1905, 0.4996], ["O", "4c", 0.1996, 0.1996, 0.1742], ["O", "4c", 0.2091, 0.2091, 0.823]], "relaxed_in": "r²SCAN", "starting_structure": "a calculated one from the Alexandria database"}, "values": {"magnetic_order": "antiferromagnetic", "kind_of_order_is_decided_in_this_method": true, "net_moment_μB_per_formula_unit": 0.0, "site_moments_μB": {"Ir": [0.75, -0.75], "O1": [0.06, -0.06], "O3": [0.16, -0.16]}, "with_spin_orbit": {"sizes_of_spin_moments_μB": {"Ir": 0.66, "O": {"from": 0.02, "to": 0.14}}}, "without_it_on_the_same_k_points": {"sizes_of_spin_moments_μB": {"Ir": 0.75, "O": {"from": 0.02, "to": 0.16}}}, "list_of_orders": [{"order": "the ground state's order (spins opposed in all of the Ir–Ir pairs at 4.64 Å and half at 5.69 Å)", "energy_meV_per_magnetic_atom": -29}, {"order": "spins opposed in half of the Ir–Ir pairs at 4.64 Å and half at 5.69 Å", "energy_meV_per_magnetic_atom": -19.4}, {"order": "parallel spins", "energy_meV_per_magnetic_atom": 0}, {"order": "spins opposed in none of the Ir–Ir pairs at 4.64 Å and half at 5.69 Å", "energy_meV_per_magnetic_atom": 0.5}]}, "ground_state": {"method": "r²SCAN", "program": "dft", "energy_above_hull_meV_per_atom": 70}, "notes_on_the_results": {"notes": ["By their coarse meshes of k-points, the list's energies can be several meV off.", "Spins are opposed in all of the Ir–Ir pairs at 4.64 Å and in half at 5.69 Å. The spins form (111) layers 1.5 Å apart, two up and two down.", "This is the lowest state found from 11 collinear starts. The list's distances and energies, per Ir, are from rougher runs with fewer k-points, on the structure relaxed from parallel spins. With the two compared states relaxed and with the full k-points, this state lies 29 meV per Ir below parallel spins. The list leaves out further states, from −23 up. In the list, the state at 0 is a metal.", "The ground state's band edges weren't searched for again with spin–orbit coupling, so its gap with that may be too wide.", "Without a U, the gap in r²SCAN of a compound with moments on an open d shell can be several times too narrow.", "By the formula's charges, its Ir has four 5d electrons, and in an octahedron spin–orbit coupling usually leaves such an ion with no moment (J = 0). So the real crystal may well have no moments on Ir, and no order of them. In our tests K₂OsBr₆ and Ba₂YIrO₆ kept their moments even with the coupling, though both are really non-magnetic (Warzanowski et al., doi:10.1103/PhysRevB.108.125120, 2023; and Hammerath et al., arXiv:1707.06027, 2017)."]}}